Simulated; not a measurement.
{"formula": "Ba2PaSbS6", "space_group": "P4/mmm", "property": "relaxed structure and formation energy", "method": {"name": "r²SCAN+rVV10", "program": "dft", "known_error": "On compounds of Pa to Cm in our tests, with or without rVV10, it missed over 50 measured formation enthalpies by 0.07 to 0.08 eV per atom and 147 volumes by 2.2% on average. Its competing phases and elements may have used any of our builds. Put on one zero, their energies agreed within 0.13 meV per atom in nine of ten, but about one magnetic run in fifty ended in another state."}, "notes": ["A learned potential took the relaxation's first steps, and DFT finished it. No distortion of lower symmetry was looked for, except any that an order of spins or orbitals brings, so the crystal may be unstable against one.", "The hull is built from a list of measured and predicted phases of these elements, in the same method. Most of those were relaxed by a learned potential and then loosely by DFT, which in a few left the potential's cell as it was.", "In our tests the cohesive energies of Th to Cm missed by up to 1 eV per atom.", "A label such as S1 counts that element's sites, in the structure's order.", "Our list of phases has no other structure of this formula, so none was compared.", "Few compounds of Pa have been made, so a missing competing phase is likelier than usual.", "Protactinium has no stable isotope, so this crystal is radioactive."], "caution": "Some of these results are doubtful; see the notes after them.", "structure": {"cell": {"a": 5.215, "c": 10.362}, "sites": [["Ba", "2g", 0, 0, 0.2837], ["Pa", "1c", 0.5, 0.5, 0], ["Sb", "1d", 0.5, 0.5, 0.5], ["S", "2e", 0, 0.5, 0.5], ["S", "2f", 0, 0.5, 0], ["S", "2h", 0.5, 0.5, 0.2463]], "relaxed_in": "r²SCAN+rVV10", "before_relaxation": {"source": "a calculated one from the Alexandria database", "space_group": "P4/mmm", "cell": {"a": 5.258, "c": 10.469}, "sites": [["Ba", "2g", 0, 0, 0.2852], ["Pa", "1c", 0.5, 0.5, 0], ["Sb", "1d", 0.5, 0.5, 0.5], ["S", "2e", 0, 0.5, 0.5], ["S", "2f", 0, 0.5, 0], ["S", "2h", 0.5, 0.5, 0.2454]]}}, "values": {"formation_energy_eV_per_atom": -1.677, "energy_above_hull_meV_per_atom": 87, "cohesive_energy_eV_per_atom": 4.93, "band_gap_eV": 0.0, "states_at_fermi_level_per_eV_per_atom": 0.04, "unenhanced_sommerfeld_coefficient_mJ_per_K2_per_mol_of_atoms": 0.1, "density_g_per_cm3": 4.83, "volume_Å3_per_atom": 28.18, "magnetic_order": "none", "formation_energy_with_spin_orbit_eV_per_atom": -1.682, "band_gap_with_spin_orbit_eV": 0.0, "states_at_fermi_level_with_spin_orbit_per_eV_per_atom": null, "dimensions_of_bonding": 3, "is_polar": false, "nearest_neighbours_Å": {"Pa–S": 2.55, "Sb–S": 2.61, "Ba–S": 3.44}, "neighbours": {"Ba": "12 S (4 at 3.44, 4 at 3.71 and 4 at 3.93 Å) [BaS₁₂ cuboctahedron]", "Pa": "6 S (2 at 2.55 and 4 at 2.61 Å) [PaS₆ octahedron]", "Sb": "6 S (4 at 2.61 and 2 at 2.63 Å) [SbS₆ octahedron]", "S1": "2 Sb at 2.61 Å (180° apart) and 4 Ba at 3.44 Å", "S2": "2 Pa at 2.61 Å (180° apart) and 4 Ba at 3.93 Å", "S3": "1 Pa at 2.55 Å, 1 Sb at 2.63 Å and 4 Ba at 3.71 Å"}, "lowest_mixture_of_other_formulas": [{"formula": "Ba5Pa3S12", "space_group": "P-62m", "share_of_atoms": 0.533, "formation_energy_eV_per_atom": -2.245, "structure_is_by_analogy": true}, {"formula": "BaSb2S4", "space_group": "P2_1/c", "share_of_atoms": 0.35, "formation_energy_eV_per_atom": -1.015, "structure_is_from": "the Materials Project"}, {"formula": "BaPa2S6", "space_group": "C2/c", "share_of_atoms": 0.09, "formation_energy_eV_per_atom": -1.963, "structure_is_by_analogy": true}, {"formula": "BaS3", "space_group": "P-42_1m", "share_of_atoms": 0.027, "formation_energy_eV_per_atom": -1.321, "structure_is_from": "the Materials Project"}], "energy_above_that_mixture_meV_per_atom": 87}, "notes_on_the_results": {"notes": ["The values with spin–orbit coupling rest on a further run, with no atom moved. All the others leave it out. With Pa to Cm we haven't tested the coupling's effect on the formation energy against measurement, and it can differ much between functionals and between programs. The states vary steeply with energy near the Fermi level, so their average can be far from the density at that level itself.", "The states at the Fermi level are averaged over about 0.1 eV. Its bands overlap so little that this average may be what gives it most of them, so they and the Sommerfeld coefficient are only rough.", "Through its 12 S, Ba shares faces with 6 Ba, 4 Pa and 4 Sb, and corners with 12 Ba. Through its 6 S, Pa shares faces with 8 Ba, and corners with 4 Pa (Pa–S–Pa 180°) and 2 Sb. Through its 6 S, Sb shares faces with 8 Ba, and corners with 2 Pa and 4 Sb (Sb–S–Sb 180°).", "The formation energy is relative to bcc Ba, tetragonal Pa, rhombohedral Sb and orthorhombic S₈.", "No moments survive from a start with parallel spins. The first, coarse run had moments, which died in the relaxation.", "It has no gap, as the valence and conduction bands overlap, by at least 0.03 eV.", "With spin–orbit coupling it has no gap, as the valence and conduction bands overlap by at least 0.02 eV. Without it there is none, as they overlap by at least 0.03 eV. The two overlaps come from different k-points, so a change in them needn't all be the coupling's.", "Its bands, in r²SCAN+rVV10, touch or overlap only slightly, and that functional can close a real gap."]}, "run_times": {"relaxation_and_ground_state": ["The learned potential PET-MAD, first guess at the structure, which DFT may not use (10 atoms): 14 s on 4 vCPUs (AMD EPYC).", "r²SCAN+rVV10 single point (10 atoms, 36 k-points, spin-polarised): 42 s on 4 vCPUs (Intel Xeon).", "r²SCAN+rVV10 relaxation, 2 runs (10 atoms, 128 k-points, spin-polarised, 5 steps): 17 to 18 s each on 16 vCPUs (Intel Xeon).", "r²SCAN+rVV10 single point, 3 runs (10 atoms): from 13 s (128 k-points, light settings) to 23 s (300 k-points) on 4 vCPUs (Intel Xeon), summing to 58 s.", "r²SCAN+rVV10 single point with band energies, 2 runs (10 atoms, 192 k-points): 8 s (bands at 108 k-points) and 10 s (bands at 270 k-points) on 16 vCPUs (Intel Xeon).", "r²SCAN+rVV10 single point with band energies (10 atoms, 192 k-points, bands at 9 k-points): 15 s on 4 vCPUs (Intel Xeon).", "r²SCAN+rVV10 single point with density of states (10 atoms, 64 k-points, 512-point k-mesh for the density of states): 29 s on 16 vCPUs (Intel Xeon).", "r²SCAN+rVV10+SOC single point with density of states (10 atoms, 64 k-points, 512-point k-mesh for the density of states): 25 s on 16 vCPUs (Intel Xeon).", "r²SCAN+rVV10+SOC single point with band energies (10 atoms, 64 k-points, bands at 13 k-points): 14 s on 16 vCPUs (Intel Xeon).", "Together these used 41 vCPU-minutes."]}}